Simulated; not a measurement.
{"formula": "AlAs", "space_group": "F-43m", "property": "self-trapping of a carrier as a small polaron", "of": {"carrier": "hole"}, "method": {"name": "r²SCAN supercell at one k-point, searched from several distortions in PBEsol, with the carrier's self-interaction avoided by taking its energy from an orbital of the distorted, neutral cell and its forces from a run with a twentieth of it", "program": "VASP 6.6.1, with our DFT code for the permittivities", "known_error": "In 34 cases in oxides and halides, of which only three were free holes, it agreed with measurement on whether a carrier traps itself."}, "notes": ["A starting distortion around a single atom was calculated for As, and for no other element.", "The remaining notes are on the crystal's structure and ground state.", "The gap in r²SCAN is typically 20 to 30% too narrow, by our tests."], "structure": {"cell": {"a": 5.678}, "sites": [["Al", "4a", 0, 0, 0], ["As", "4c", 0.25, 0.25, 0.25]], "relaxed_in": "r²SCAN", "starting_structure": "a measured one from the Crystallography Open Database"}, "values": {"trapping_energy_eV": 0.0}, "ground_state": {"method": "r²SCAN", "program": "our DFT code", "energy_above_hull_meV_per_atom": 0, "magnetic_order": "none"}, "notes_on_the_results": {"notes": ["The supercell has 54 atoms, and its images lie 12.0 Å apart. In that cell, at one mean-value k-point, away from Γ, VASP relaxed one starting distortion with PBEsol, in which it never bound the hole, and then that one with r²SCAN. In r²SCAN, at that k-point, the undistorted cell's highest filled orbital is 89% on As and 11% on Al, counting only what lies within spheres about the atoms.", "No self-trapped hole was found. From the likeliest starting structure it spread too far to count as localised in both functionals, even when the forces that it exerts on the atoms were artificially increased. So the trapping energy is given as 0. A large polaron, wider than the cell, isn't ruled out."]}, "run_times": {"this_property": ["Our DFT code, r²SCAN single point (2 atoms, 6×6×6 k-mesh): 4 s on 4 vCPUs (AMD EPYC).", "Our DFT code, r²SCAN DFPT Γ-point phonons, permittivity and Born charges with their ground state (2 atoms, 7×7×7 k-mesh, 7×7×7 k-mesh for the density and further k-points of its own for the field's response): 6 s on 4 vCPUs (AMD EPYC).", "pydefect, finite-size charge corrections: 3 s on 4 vCPUs (Intel Xeon)."]}}